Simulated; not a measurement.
{"series": "The ions of WOₙ(OMe), in the gas", "what_changes": "the number of O ligands, n", "about": "These values are gathered from the members' own records, and the series may have further members that aren't given here. A pair of members is compared in the methods that have both. The methods disagree on it if two put it in opposite orders, each by more than any stated margin, and it's otherwise too close to tell if one is within that margin. Signs are counted likewise. A percentage is null where the mean size is within the margin. Agreement between methods doesn't show that they're right.", "quantities": [{"quantity": "the vertical ionisation energy, in eV", "methods_and_checks": ["Single points in PySCF, in a triple-zeta basis with diffuse functions (quadruple zeta for CCSD(T)), on ωB97X-D3(BJ) structures, with a shared spin–orbit shift and, unless the value is vertical, zero-point energy. A member may never have been made. The check that follows covers only the members that are marked as within it. On 24 measured vertical ionisation energies of transition metals' compounds (d⁰ and d¹⁰ halides and oxides, metallocenes and two carbonyls), ωB97M-V is off by a mean of 0.22 eV (2.3%), which passes the limit of 5% that was set beforehand, as do its trends."], "members": [{"member": "W(OMe)", "note": "The methods disagree on the spin of W(OMe): the sextet is lower in PBE0-D3(BJ) and r²SCAN-D4, by up to 0.33 eV. The relaxed W(OMe) is taken as the quartet in every method.", "ωB97M-V": 7.25, "PBE0-D3(BJ)": 6.87, "r²SCAN-D4": 6.73, "B2GP-PLYP-D3(BJ)": 7.06, "CCSD(T)": 7.16}, {"member": "WO(OMe)", "ωB97M-V": 8.52, "PBE0-D3(BJ)": 8.54, "r²SCAN-D4": 8.43, "B2GP-PLYP-D3(BJ)": 8.37, "CCSD(T)": 8.46}, {"member": "WO2(OMe)", "ωB97M-V": 9.42, "PBE0-D3(BJ)": 9.37, "r²SCAN-D4": 9.3, "B2GP-PLYP-D3(BJ)": 9.1, "CCSD(T)": 9.22}], "agreement": {"margin": 0.05, "all methods": {"on_each_member's_sign": {"agree": 3, "disagree": 0}, "on_each_pair's_order": {"agree": 3, "disagree": 0}}, "PBE0-D3(BJ) against ωB97M-V": {"on_each_member's_sign": {"agree": 3, "disagree": 0}, "on_each_pair's_order": {"agree": 3, "disagree": 0}, "mean_difference": -0.137, "mean_absolute_difference_as_percent_of_the_mean_size": 1.8, "mean_absolute_difference_in_changes_between_members_as_percent_of_their_mean_size": 18.4}, "r²SCAN-D4 against ωB97M-V": {"on_each_member's_sign": {"agree": 3, "disagree": 0}, "on_each_pair's_order": {"agree": 3, "disagree": 0}, "mean_difference": -0.243, "mean_absolute_difference_as_percent_of_the_mean_size": 2.9, "mean_absolute_difference_in_changes_between_members_as_percent_of_their_mean_size": 19.8}, "B2GP-PLYP-D3(BJ) against ωB97M-V": {"on_each_member's_sign": {"agree": 3, "disagree": 0}, "on_each_pair's_order": {"agree": 3, "disagree": 0}, "mean_difference": -0.22, "mean_absolute_difference_as_percent_of_the_mean_size": 2.6, "mean_absolute_difference_in_changes_between_members_as_percent_of_their_mean_size": 7.8}, "CCSD(T) against ωB97M-V": {"on_each_member's_sign": {"agree": 3, "disagree": 0}, "on_each_pair's_order": {"agree": 3, "disagree": 0}, "mean_difference": -0.117, "mean_absolute_difference_as_percent_of_the_mean_size": 1.4, "mean_absolute_difference_in_changes_between_members_as_percent_of_their_mean_size": 6.5}}}, {"quantity": "the adiabatic ionisation energy, in eV", "methods_and_checks": ["Single points in PySCF, in a triple-zeta basis with diffuse functions (quadruple zeta for CCSD(T)), on ωB97X-D3(BJ) structures, with a shared spin–orbit shift and, unless the value is vertical, zero-point energy. A member may never have been made. Each ion has the lowest form that any start reached. Other isomers weren't searched for, and may lie lower. The check that follows covers only the members that are marked as within it. On 23 measured adiabatic ionisation energies of transition metals' compounds (small oxides, carbonyls, Cp compounds and three monofluorides), ωB97M-V is off by a mean of 0.22 eV (2.9%), which passes the limit of 5% that was set beforehand, as do its trends."], "members": [{"member": "W(OMe)", "note": "The methods disagree on the spin of W(OMe): the sextet is lower in PBE0-D3(BJ) and r²SCAN-D4, by up to 0.33 eV. The relaxed W(OMe) is taken as the quartet in every method.", "ωB97M-V": 7.18, "PBE0-D3(BJ)": 6.81, "r²SCAN-D4": 6.68, "B2GP-PLYP-D3(BJ)": 7.0, "CCSD(T)": 7.11}, {"member": "WO(OMe)", "note": "The singlet of WO(OMe)⁺ lies too close to its triplet to be sure of its spin.", "ωB97M-V": 7.74, "PBE0-D3(BJ)": 7.74, "r²SCAN-D4": 7.62, "B2GP-PLYP-D3(BJ)": 7.56, "CCSD(T)": 7.73}, {"member": "WO2(OMe)", "ωB97M-V": 8.85, "PBE0-D3(BJ)": 8.72, "r²SCAN-D4": 8.64, "B2GP-PLYP-D3(BJ)": 8.5, "CCSD(T)": 8.67}], "agreement": {"margin": 0.05, "all methods": {"on_each_member's_sign": {"agree": 3, "disagree": 0}, "on_each_pair's_order": {"agree": 3, "disagree": 0}}, "PBE0-D3(BJ) against ωB97M-V": {"on_each_member's_sign": {"agree": 3, "disagree": 0}, "on_each_pair's_order": {"agree": 3, "disagree": 0}, "mean_difference": -0.167, "mean_absolute_difference_as_percent_of_the_mean_size": 2.1, "mean_absolute_difference_in_changes_between_members_as_percent_of_their_mean_size": 22.2}, "r²SCAN-D4 against ωB97M-V": {"on_each_member's_sign": {"agree": 3, "disagree": 0}, "on_each_pair's_order": {"agree": 3, "disagree": 0}, "mean_difference": -0.277, "mean_absolute_difference_as_percent_of_the_mean_size": 3.5, "mean_absolute_difference_in_changes_between_members_as_percent_of_their_mean_size": 22.8}, "B2GP-PLYP-D3(BJ) against ωB97M-V": {"on_each_member's_sign": {"agree": 3, "disagree": 0}, "on_each_pair's_order": {"agree": 3, "disagree": 0}, "mean_difference": -0.237, "mean_absolute_difference_as_percent_of_the_mean_size": 3.0, "mean_absolute_difference_in_changes_between_members_as_percent_of_their_mean_size": 10.2}, "CCSD(T) against ωB97M-V": {"on_each_member's_sign": {"agree": 3, "disagree": 0}, "on_each_pair's_order": {"agree": 3, "disagree": 0}, "mean_difference": -0.0867, "mean_absolute_difference_as_percent_of_the_mean_size": 1.1, "mean_absolute_difference_in_changes_between_members_as_percent_of_their_mean_size": 10.2}}}, {"quantity": "the adiabatic electron affinity, in eV", "methods_and_checks": ["Single points in PySCF, in a triple-zeta basis with diffuse functions (quadruple zeta for CCSD(T)), on ωB97X-D3(BJ) structures, with a shared spin–orbit shift and, unless the value is vertical, zero-point energy. A member may never have been made. Each ion has the lowest form that any start reached. Other isomers weren't searched for, and may lie lower. The check that follows covers only the members that are marked as within it. On 36 measured adiabatic electron affinities of transition metals' compounds (mostly oxides and carbonyls, with only two halides), ωB97M-V is off by a mean of 0.20 eV (9.8%), which passes the limit of 12% that was set beforehand, as do its trends."], "members": [{"member": "W(OMe)", "note": "The methods disagree on the spin of W(OMe): the sextet is lower in PBE0-D3(BJ) and r²SCAN-D4, by up to 0.33 eV. The relaxed W(OMe) is taken as the quartet in every method. In PBE0-D3(BJ) and r²SCAN-D4 the adiabatic affinity is above the vertical detachment energy, by up to 0.28 eV in electronic energy, which a method's own lowest structures and states couldn't give. These are single points on ωB97X-D3(BJ)'s, so at least one of the two values is poor there.", "ωB97M-V": 0.74, "PBE0-D3(BJ)": 0.83, "r²SCAN-D4": 0.89, "B2GP-PLYP-D3(BJ)": 0.65, "CCSD(T)": 0.8}, {"member": "WO(OMe)", "note": "The methods disagree on the spin of WO(OMe)⁻: the singlet is lower in r²SCAN-D4, by up to 0.06 eV. The relaxed WO(OMe)⁻ is taken as the triplet in every method.", "ωB97M-V": 1.51, "PBE0-D3(BJ)": 1.21, "r²SCAN-D4": 1.07, "B2GP-PLYP-D3(BJ)": 1.39, "CCSD(T)": 1.44}, {"member": "WO2(OMe)", "ωB97M-V": 2.1, "PBE0-D3(BJ)": 1.92, "r²SCAN-D4": 1.84, "B2GP-PLYP-D3(BJ)": 1.98, "CCSD(T)": 2.1}], "agreement": {"margin": 0.05, "all methods": {"on_each_member's_sign": {"agree": 3, "disagree": 0}, "on_each_pair's_order": {"agree": 3, "disagree": 0}}, "PBE0-D3(BJ) against ωB97M-V": {"on_each_member's_sign": {"agree": 3, "disagree": 0}, "on_each_pair's_order": {"agree": 3, "disagree": 0}, "mean_difference": -0.13, "mean_absolute_difference_as_percent_of_the_mean_size": 13.1, "mean_absolute_difference_in_changes_between_members_as_percent_of_their_mean_size": 28.7}, "r²SCAN-D4 against ωB97M-V": {"on_each_member's_sign": {"agree": 3, "disagree": 0}, "on_each_pair's_order": {"agree": 3, "disagree": 0}, "mean_difference": -0.183, "mean_absolute_difference_as_percent_of_the_mean_size": 19.5, "mean_absolute_difference_in_changes_between_members_as_percent_of_their_mean_size": 43.4}, "B2GP-PLYP-D3(BJ) against ωB97M-V": {"on_each_member's_sign": {"agree": 3, "disagree": 0}, "on_each_pair's_order": {"agree": 3, "disagree": 0}, "mean_difference": -0.11, "mean_absolute_difference_as_percent_of_the_mean_size": 7.6, "mean_absolute_difference_in_changes_between_members_as_percent_of_their_mean_size": 2.2}, "CCSD(T) against ωB97M-V": {"on_each_member's_sign": {"agree": 3, "disagree": 0}, "on_each_pair's_order": {"agree": 3, "disagree": 0}, "mean_difference": -0.00333, "mean_absolute_difference_as_percent_of_the_mean_size": 3.0, "mean_absolute_difference_in_changes_between_members_as_percent_of_their_mean_size": 9.6}}}, {"quantity": "the peak of the total cross section for ionisation by electrons, in Å²", "methods_and_checks": ["The binary-encounter-Bethe (BEB) model, on PySCF's Hartree–Fock orbitals with its threshold moved to DFT's ionisation energy, or on G₀W₀'s levels from ωB97X-D3(BJ). Both have core potentials beyond Ne. On 1 measured peak cross section of a transition metal's compound, BEB on Hartree–Fock's levels is off by 0.30 Å² (2.0%), but that is too few to judge."], "members": [{"member": "W(OMe)", "note": "The methods disagree on the spin of W(OMe): the sextet is lower in PBE0-D3(BJ) and r²SCAN-D4, by up to 0.33 eV. The relaxed W(OMe) is taken as the quartet in every method.", "BEB on Hartree–Fock's levels": 9.83, "BEB on G₀W₀'s levels": 12.1}, {"member": "WO(OMe)", "BEB on Hartree–Fock's levels": 10.1, "BEB on G₀W₀'s levels": 12.0}, {"member": "WO2(OMe)", "BEB on Hartree–Fock's levels": 10.4, "BEB on G₀W₀'s levels": 12.4}], "agreement": {"BEB on G₀W₀'s levels against BEB on Hartree–Fock's levels": {"on_each_member's_sign": {"agree": 3, "disagree": 0}, "on_each_pair's_order": {"agree": 2, "disagree": 1}, "mean_difference": 2.06, "mean_absolute_difference_as_percent_of_the_mean_size": 20.3, "mean_absolute_difference_in_changes_between_members_as_percent_of_their_mean_size": 64.9}}}, {"quantity": "the mean static electronic polarisability, in Å³", "methods_and_checks": ["ωB97M-V without its VV10 term, in PySCF, with all electrons in x2c-TZVPPall and diffuse functions. The polarisability is the electronic part alone, from the dipole in small static fields. The check that follows covers only the members that are marked as within it. On 16 measured polarisabilities (of hydrides, halides, three metallocenes and OsO4), ωB97M-V is off by a mean of 0.31 Å³ (3.6%), which passes the limit of 6% that was set beforehand, as do its trends."], "members": [{"member": "W(OMe)", "note": "The methods disagree on the spin of W(OMe): the sextet is lower in PBE0-D3(BJ) and r²SCAN-D4, by up to 0.33 eV. The relaxed W(OMe) is taken as the quartet in every method.", "ωB97M-V": 13.1}, {"member": "WO(OMe)", "ωB97M-V": 9.82}, {"member": "WO2(OMe)", "ωB97M-V": 9.3}]}]}